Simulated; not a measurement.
{"defect": "F in place of N", "passivant": "H", "place": "3.4 Å into the Al₀.₂₅Ga₀.₇₅N from interface 1, the Ga face, (0001), of Al₀.₂₅Ga₀.₇₅N under Al₂O₃", "stack": "Al₂O₃ on Al₀.₂₅Ga₀.₇₅N(0001)", "series": ["H beside an impurity on one N site of Al₀.₂₅Ga₀.₇₅N (at N92) in a stack of Al₂O₃ on Al₀.₂₅Ga₀.₇₅N(0001), by the impurity"], "model": "The clean cell has 285 atoms and is 11.5 × 11.5 Å in the plane. It repeats 13 Å of Al₀.₂₅Ga₀.₇₅N and 11 Å of amorphous Al₂O₃, with no vacuum. The cell is a periodic stack of 13 Å of Al₀.₂₅Ga₀.₇₅N(0001), at GaN's r²SCAN lattice in the plane, and 11 Å of amorphous Al₂O₃, of about 3.2 g/cm³. The alloy's Al atoms lie at random, while its band edges are those of an ordered crystal. The channel's two faces have 12 N–Al, 10 Ga–O, 4 Al–O, 3 N–H and 1 Ga–H bonds. The film has just enough oxygen to close every shell. The learned potentials NEP89 and PET-MAD melted the film and cooled it over about 110 ps, with restraints that kept the faces' chosen bonds, the layers and a small dipole, and hindered its crystallising. It was chosen from several such quenches for a clean gap and a weak field in the channel, in r²SCAN, as Al₂O₃ on GaN(0001), whose elements were then changed. r²SCAN made and undid 24 defects in it, to let it settle, and relaxed its atoms and its period. A real interface has many local structures, and this is only one model. The disorder of so small a cell leaves a built-in field of about 0.6 V/nm in the film, in HSE06, which shifts its levels with depth. The Al₂O₃ has partly ordered, following the crystal, with its O in five planes, so it is no true glass, though its band edges are taken as the glass's.", "method": "Plane-wave PAW DFT in our DFT code, with waves that fade out about a cutoff of 510 eV and end at 561, the one k-point (¼, ¼, ¼) and 0.01 eV of Gaussian smearing. The meta-GGA r²SCAN and the screened hybrid HSE06 each relaxed all the atoms, at a fixed lattice. The learned potential PET-MAD, which knows no charge, relaxed 48 starts of the bare defect and 82 with the passivant, and proposed their forms. Rough neutral single points, and then the relaxed states' orbitals, suggested which charges could be stable with the Fermi level between about -0.3 and 4.0 eV on HSE06's scale below. No charge past ±4 was tried, nor past ±2 in a cell that differs from the clean one only by an O atom or an added H. r²SCAN relaxed the likeliest forms, and any that were built by rule, with the charge +2, +1 or 0 when bare and +3, +2, +1, 0 or −1 with the passivant. In each charge that the bare defect or the passivated one held, it also relaxed any new form among the lowest two that another learned potential found from those forms and 32 or more distortions. For the bare and the passivated defect that search had two rounds, whose starts and forms are counted together, repeats included. The second had more and other distortions, and handed up to twice as many forms to r²SCAN. The search also started again from lower forms that other searches of this cell had reached. In the end, in the model of the images, one Gaussian and its dipole were replaced, unless that gave a lower energy, by three Gaussian charges of either sign, at the defect's centre and 4 Å above and below it, which add up to its own and are fitted to the far atoms' potential. The forms were then ranked again. HSE06 relaxed the lowest of them, and further starts. Each charge's lowest state was then solved again with a free spin and a search for lower electronic states. A charge counts only if it stays at the defect, and its periodic images are removed by this study's own solution of Komsa and Pasquarello's model for layered dielectrics. The single points are only of the charges that HSE06 holds. So small a cell can't show a shallow level. A layer's band edges are calculated apart, in the same functional on a k-mesh, and lined up by the potential at its inner atoms. They are the bulk material's, and lack a thin layer's confinement, though a monolayer's are those of the lone sheet. A crystal's have r²SCAN's shift from spin–orbit coupling, which nothing else has, and a glass's lie in the tails of its bands. No energy has vibrations or temperature.", "known_errors": "Against 10 measured activation energies of H₂'s reaction with dangling bonds and of the H's loss, with zero-point terms, HSE06 was 0.35 eV off on average (16% of their size). That missed our marks, but beat predicting no change between like cases. The others' mean misses were: HISS 0.36 eV (17%), r²SCAN 0.39 eV (18%). At the Si and Ge of a channel, its barriers counted from H₂ in the gas were on average 0.33 eV too low (21%), and its energies to free an H atom 0.48 eV too high (18%). Some of the measured barriers count from H₂ dissolved in the oxide, which could move that first error by 0.1 eV (6%) either way. Those are all in Si, SiGe, SiC or SiO₂, and no other material's, passivant's or step's energy was checked. r²SCAN's anharmonic X–H stretches were on average 2.6% from 12 measured ones, some of them on free surfaces. That failed our check, as it did no better between like cases than predicting no change. Against 10 measured levels of dangling bonds at Si and SiC under SiO₂, HSE06 was 0.58 eV off on average (28% of the gap). That failed our check, as it did no better between like cases than predicting no change. On Si its +1/0 levels were on average 0.31 eV too low (28%), and its 0/−1 levels 0.13 eV too high (12%). On SiC those of a C adatom over a second-layer C, which may not be the measured centre, were 2.01 eV too high (62%). On the hollow site, which was tried afterwards, its +1/0 level was 0.43 eV too low (13%), and its 0/−1 level 0.92 eV too high (28%). Against 46 measured levels of main-group defects in bulk crystals, placed in the middle of such stacks' channels, HSE06 gave a value for 43, and was 0.13 eV off on average (7% of the gap). That missed our marks, but beat predicting no change between like cases. Against 24 measured levels of transition metals placed likewise, HSE06 was 0.18 eV off on average (13% of the gap). That passed our check. Against 9 measured levels in insulators, which are less surely assigned, HSE06 gave a value for 7, and was 0.54 eV off on average (8% of the insulator's calculated gap), mostly too low. That missed our marks, but beat predicting no change between like cases. Against 36 measured valence offsets at insulators, HSE06 was 0.73 eV off on average (36% of their size), mostly too low. That missed our marks, but beat predicting no change between like cases. HSE06's isotropic hyperfine couplings were a median of 22% from 9 measured ones. That missed our marks, but beat predicting no change between like cases. This stack's HSE06 barrier for holes from Al₀.₂₅Ga₀.₇₅N into amorphous Al₂O₃, at its (0001) face, is 0.77 eV (77%) under the median of 2 laboratories' measurements. This stack's HSE06 barrier for electrons from Al₀.₂₅Ga₀.₇₅N into amorphous Al₂O₃, at its (0001) face, is 0.64 eV (30%) under one laboratory's measurement. A 4×4 k-mesh moved r²SCAN's formation energies of seven defects by up to 0.03 eV (about 1%) in a stack on Si that is 12 Å wide, and a Si vacancy's by 0.18 eV (about 5%) in one of 11 Å. The search for forms had one round unless the method says two, and it can miss a lower one, above all in a glass. After one round, a harder search put some charge over 0.1 eV lower in r²SCAN in 18 of 70 random defects, by 0.55 eV on average (19% of those formation energies) and up to 1.3. After two, a third round did so in 8 of 50 others, by 0.47 eV on average (23% of those formation energies) and up to 1.0. A state with fewer than two unpaired electrons had our DFT code's light search for lower electronic states, and its standard one lowered none of 180 such states. In 139 defects, VASP's r²SCAN levels on the same structures differed by 0.02 eV on average (0.8% of the first layer's HSE06 gap). In 73 cases drawn at random, a wider search from another seed found a passivated form over 0.1 eV lower in r²SCAN for 21, by up to 3.44 eV (74% of its binding energy). In 69 cases, VASP's r²SCAN binding energy on the same structures differed by 0.03 eV on average (0.5%).", "notes": ["The lone interstitial: In HSE06's charge +1 it brings the new bonds Ga46–H286 and N61–H286. In HSE06's charge −1 it brings the new bonds Al47–H286, Ga48–H286 and Ga52–H286.", "With the passivant: In charge +2 it lies 2.3 Å into the Al₀.₂₅Ga₀.₇₅N from interface 1, the Ga face, (0001), of Al₀.₂₅Ga₀.₇₅N under Al₂O₃.", "With the passivant: At a level outside the gap of Al₀.₂₅Ga₀.₇₅N, one of the two charges would in time give its carrier to those bands. It stays at the defect here, since this thin cell's gap is wider or its own atoms hold it."], "conventions": "Edges, levels and orbitals count from each functional's own valence edge of Al₀.₂₅Ga₀.₇₅N, where that layer comes nearest to the bare defect, though a lone interstitial inside that layer counts from the edge at its own place. A built-in field makes that edge vary with depth, which moves any energy that changes the charge. A binding energy is what it takes to remove the passivant, and a reaction energy is negative where passivation gives energy off. An energy at an edge or at mid-gap has the Fermi level there in Al₀.₂₅Ga₀.₇₅N, and each defect in its lowest held charge. Atoms keep their numbers in the clean stack, added ones follow those, and z runs across the layers. Each near atom is at its periodic image nearest the defect, so a bond may cross the cell's edge. An IAO charge is an atom's charge in our DFT code's intrinsic atomic orbitals.", "band_edges_eV": {"HSE06": {"Al₀.₂₅Ga₀.₇₅N": {"valence": 0.0, "conduction": 3.71}, "amorphous Al₂O₃": {"valence": -0.21, "conduction": 5.22}}, "HISS": {"Al₀.₂₅Ga₀.₇₅N": {"valence": 0.0, "conduction": 4.6}, "amorphous Al₂O₃": {"valence": -0.44, "conduction": 6.07}}, "TASK": {"Al₀.₂₅Ga₀.₇₅N": {"valence": 0.0, "conduction": 3.67}, "amorphous Al₂O₃": {"valence": -0.06, "conduction": 6.06}}, "r²SCAN": {"Al₀.₂₅Ga₀.₇₅N": {"valence": 0.0, "conduction": 2.89}, "amorphous Al₂O₃": {"valence": 0.04, "conduction": 4.41}}, "G₀W₀ from HSE06, in the bulk crystal, on HSE06's scale, with no like correction to the defect's levels": {"known_error": "G₀W₀'s edges aren't shown to be better than the hybrids'. It has no vertex terms or vibrations, its gap of Si is 1.41 eV, or 26% over the 1.12 measured at room temperature, and a start from r²SCAN made seven crystals' gaps 6 to 15% narrower.", "Al₀.₂₅Ga₀.₇₅N": {"valence": -0.83, "conduction": 3.65}}}, "binding_energy_eV": {"against a free H atom": {"with both in charge +2": {"HSE06": 0.8, "HISS": 0.79, "r²SCAN": 0.88}, "with both in charge +1": {"HSE06": 2.92, "HISS": 3.07, "r²SCAN": 3.0}, "with both in charge 0": {"HSE06": 1.22, "HISS": 1.29, "r²SCAN": 1.4}, "at the valence edge": {"HSE06": 3.17, "HISS": 3.67, "r²SCAN": 2.63}, "at mid-gap": {"HSE06": 2.06, "HISS": 2.12, "r²SCAN": 2.35}, "at the conduction edge": {"HSE06": 1.71, "HISS": 2.11, "r²SCAN": 1.75}}, "against interstitial H, as found at one place 5.0 Å into the Al₀.₂₅Ga₀.₇₅N": {"at the valence edge, where HSE06 gives that the charge +1": {"HSE06": 0.13, "r²SCAN": 0.11}, "at mid-gap, where HSE06 gives that the charge +1": {"HSE06": 0.87, "r²SCAN": 1.28}, "at the conduction edge, where HSE06 gives that the charge −1": {"HSE06": 0.74, "r²SCAN": 0.93}}}, "reaction_energy_at_mid-gap_eV": {"exchanging atoms with H₂ molecules": {"HSE06": 0.2, "HISS": 0.14, "r²SCAN": -0.02}}, "effect on the gap of Al₀.₂₅Ga₀.₇₅N": {"bare, it has a deep level in the gap; with the passivant, it has a deep level in the gap": ["HSE06", "HISS", "TASK", "r²SCAN"]}, "lowest_held_charges_as_the_Fermi_level_rises_through_that_gap": {"bare": {"HSE06": ["+2", "0"], "HISS": ["+2", "0"], "TASK": ["+2", "0"], "r²SCAN": ["+2", "0"]}, "passivated": {"HSE06": ["+3", "+1", "−1"], "HISS": ["+3", "+1", "−1"], "TASK": ["+3", "+1", "−1"], "r²SCAN": ["+3", "+1"]}}, "charge_transition_levels_eV": {"bare": {"+2/+1, which are never the lowest together in HSE06": {"HSE06": 2.72, "HISS": 3.24, "TASK": 2.57, "r²SCAN": 2.1}, "+2/0": {"HSE06": 2.46, "HISS": 2.96, "TASK": 2.21, "r²SCAN": 1.87}, "+1/0, which are never the lowest together in HSE06": {"HSE06": 2.2, "HISS": 2.67, "TASK": 1.85, "r²SCAN": 1.64}}, "passivated": {"+3/+2, which are never the lowest together in HSE06": {"HSE06": 2.37, "HISS": 2.87, "TASK": 2.2, "r²SCAN": 1.76}, "+3/+1": {"HSE06": 1.48, "HISS": 1.92, "TASK": 1.05, "r²SCAN": 0.86}, "+2/+1, which are never the lowest together in HSE06": {"HSE06": 0.6, "HISS": 0.97, "TASK": -0.1, "r²SCAN": -0.03}, "+1/0, which are never the lowest together in HSE06": {"HSE06": 3.9, "HISS": 4.44, "TASK": 3.69, "r²SCAN": 3.25}, "+1/−1": {"HSE06": 3.56, "HISS": 4.11, "TASK": 3.26, "r²SCAN": 2.97}, "0/−1, which are never the lowest together in HSE06": {"HSE06": 3.23, "HISS": 3.78, "TASK": 2.83, "r²SCAN": 2.7}}}, "agreement_of_the_functionals": {"spread_of_the_binding_energy_at_mid-gap": "0.29 eV, or 14% of HSE06's binding energy", "all_give_the_reaction_with_the_elements_one_sign": false}, "bare_at_mid-gap_in_HSE06": [{"charge": "+2", "net_spin_moment_mu_B": 0, "atoms": [{"atom": "F286", "bonds_angstrom": {"Al108": 1.94, "Al106": 1.969}, "bond_angles_degrees": [125.5], "iao_charge": -0.47}], "new_bonds_angstrom": {"Al106–F286": 1.97, "Al108–F286": 1.94}, "largest_move_of_a_host_atom_angstrom": {"within 5 Å": 0.49, "beyond": 0.09}, "included_correction_for_periodic_images_eV": 0.52}], "passivated_in_HSE06": [{"charge": "+3", "net_spin_moment_mu_B": 0, "atoms": [{"atom": "F286", "bonds_angstrom": {"Al106": 1.938, "Al108": 1.938}, "bond_angles_degrees": [129.4], "iao_charge": -0.46}, {"atom": "H287", "bonds_angstrom": {"N121": 1.01}, "iao_charge": 0.26}, {"atom": "N121", "bonds_angstrom": {"H287": 1.01, "Al106": 1.899, "Al148": 1.917, "Ga136": 2.032}, "bond_angles_degrees": [104.6, 105.0, 107.0, 108.1, 112.7, 118.4], "iao_charge": -0.9, "iao_charge_in_the_clean_stack": -0.95}, {"atom": "Ga137", "bonds_angstrom": {"O152": 1.83, "N122": 1.952, "O155": 1.956, "N123": 1.964}, "bond_angles_degrees": [87.6, 97.4, 109.3, 111.7, 119.3, 129.0], "iao_charge": 0.99, "iao_charge_in_the_clean_stack": 0.92}, {"atom": "O155", "bonds_angstrom": {"Al279": 1.833, "Ga140": 1.899, "Ga137": 1.956}, "bond_angles_degrees": [86.2, 120.6, 127.8], "iao_charge": -0.79, "iao_charge_in_the_clean_stack": -0.85}, {"atom": "Al213", "bonds_angstrom": {"O212": 1.783, "O181": 1.788, "O238": 1.805, "O152": 1.824}, "bond_angles_degrees": [86.6, 108.2, 108.5, 113.9, 116.9, 118.5], "iao_charge": 1.33, "iao_charge_in_the_clean_stack": 1.33}, {"atom": "O181", "bonds_angstrom": {"Al213": 1.788, "Al196": 1.851, "Al252": 1.911}, "bond_angles_degrees": [97.1, 105.8, 124.6], "iao_charge": -0.89, "iao_charge_in_the_clean_stack": -0.89}, {"atom": "Al209", "bonds_angstrom": {"O217": 1.71, "O239": 1.753, "O233": 1.799, "O234": 1.833}, "bond_angles_degrees": [93.2, 94.0, 94.9, 108.0, 128.4, 128.4], "iao_charge": 1.36, "iao_charge_in_the_clean_stack": 1.32}], "new_bonds_angstrom": {"Al106–F286": 1.94, "Al108–F286": 1.94, "N121–H287": 1.01, "Ga137–O155": 1.96, "O181–Al213": 1.79}, "broken_bonds_angstrom": {"N121–Ga137": 3.15, "O155–Al213": 2.84, "O181–Al209": 2.55}, "largest_move_of_a_host_atom_angstrom": {"within 5 Å": 1.05, "beyond": 0.3}, "included_correction_for_periodic_images_eV": 1.19}, {"charge": "+2", "net_spin_moment_mu_B": 1, "atoms": [{"atom": "F286", "bonds_angstrom": {"Al106": 1.818, "Al108": 1.85}, "bond_angles_degrees": [150.8], "iao_charge": -0.47}, {"atom": "H287", "bonds_angstrom": {"N121": 1.011}, "iao_charge": 0.26}, {"atom": "N121", "bonds_angstrom": {"H287": 1.011, "Al148": 1.901, "Al106": 1.905, "Ga136": 1.998}, "bond_angles_degrees": [102.5, 104.7, 106.3, 107.6, 112.5, 121.5], "iao_charge": -0.91, "iao_charge_in_the_clean_stack": -0.95}, {"atom": "Ga137", "bonds_angstrom": {"O152": 1.84, "N122": 1.953, "N123": 1.957, "O155": 1.968}, "bond_angles_degrees": [88.4, 96.4, 110.2, 111.0, 118.0, 129.9], "iao_charge": 0.98, "iao_charge_in_the_clean_stack": 0.92}, {"atom": "O155", "bonds_angstrom": {"Al279": 1.835, "Ga140": 1.92, "Ga137": 1.968}, "bond_angles_degrees": [84.8, 121.3, 128.3], "iao_charge": -0.8, "iao_charge_in_the_clean_stack": -0.85}, {"atom": "Al213", "bonds_angstrom": {"O212": 1.784, "O181": 1.791, "O238": 1.802, "O152": 1.816}, "bond_angles_degrees": [86.8, 107.9, 109.4, 113.1, 117.5, 118.1], "iao_charge": 1.33, "iao_charge_in_the_clean_stack": 1.33}, {"atom": "O181", "bonds_angstrom": {"Al213": 1.791, "Al196": 1.852, "Al252": 1.91}, "bond_angles_degrees": [96.7, 106.1, 124.6], "iao_charge": -0.89, "iao_charge_in_the_clean_stack": -0.89}, {"atom": "Al209", "bonds_angstrom": {"O217": 1.709, "O239": 1.753, "O233": 1.799, "O234": 1.828}, "bond_angles_degrees": [93.1, 94.3, 95.1, 108.5, 128.0, 128.2], "iao_charge": 1.35, "iao_charge_in_the_clean_stack": 1.32}], "new_bonds_angstrom": {"Al106–F286": 1.82, "Al108–F286": 1.85, "N121–H287": 1.01, "Ga137–O155": 1.97, "O181–Al213": 1.79}, "broken_bonds_angstrom": {"N121–Ga137": 3.16, "O155–Al213": 2.82, "O181–Al209": 2.57}, "largest_move_of_a_host_atom_angstrom": {"within 5 Å": 1.0, "beyond": 0.31}, "hirshfeld_spins": {"Ga77": 0.24, "Ga107": 0.21, "F286": 0.08, "N62": 0.07}, "hyperfine_couplings_MHz": [{"atom": "F286", "isotope": "F-19", "isotropic": 1061.7, "principal_values": [968.7, 974.1, 1242.5]}, {"atom": "Ga77", "isotope": "Ga-69", "isotropic": 667.9, "principal_values": [604.5, 605.5, 793.7]}, {"atom": "Ga107", "isotope": "Ga-69", "isotropic": 671.9, "principal_values": [617.3, 619.7, 778.8]}, {"atom": "N62", "isotope": "N-14", "isotropic": 19.0, "principal_values": [15.2, 15.3, 26.7]}], "localised_orbitals": [{"eV": 1.28, "spin": "up", "filling": 1.0, "share_on_the_near_atoms": 0.58, "largest_shares": {"Ga77": 0.22, "Ga107": 0.18, "F286": 0.12, "N62": 0.08}}, {"eV": 2.86, "spin": "down", "filling": 0.0, "share_on_the_near_atoms": 0.58, "largest_shares": {"Ga77": 0.19, "Ga107": 0.18, "F286": 0.11, "N62": 0.06}}], "included_correction_for_periodic_images_eV": 0.53}, {"charge": "+1", "net_spin_moment_mu_B": 0, "atoms": [{"atom": "F286", "bonds_angstrom": {"Al106": 1.798, "Al108": 1.814}, "bond_angles_degrees": [158.1], "iao_charge": -0.49}, {"atom": "H287", "bonds_angstrom": {"Ga107": 1.709, "Ga77": 1.715}, "bond_angles_degrees": [153.6], "iao_charge": -0.17}], "new_bonds_angstrom": {"Ga77–H287": 1.71, "Al106–F286": 1.8, "Ga107–H287": 1.71, "Al108–F286": 1.81}, "largest_move_of_a_host_atom_angstrom": {"within 5 Å": 0.32, "beyond": 0.06}, "included_correction_for_periodic_images_eV": 0.13, "near_atoms_angstrom": {"F286": [-0.48, 0.36, 0.6], "H287": [0.69, -0.67, -0.57], "Al108": [0.57, 1.83, 0.73], "Ga77": [0.21, -0.27, -2.16], "Al106": [-1.93, -0.68, 0.83], "Ga107": [1.56, -1.59, 0.58], "N93": [-0.77, 2.93, 0.06], "N63": [0.57, 1.57, -2.57], "N96": [2.24, 2.1, -0.03], "N61": [-1.64, -0.66, -2.54], "N103": [-3.05, 0.56, 0.0], "N123": [0.67, 1.66, 2.59], "Ga137": [0.07, -0.12, 3.21], "N121": [-1.75, -0.7, 2.71], "N95": [3.25, -0.95, -0.05], "N98": [1.04, -3.3, -0.08], "N62": [1.51, -1.57, -2.73], "Ga118": [-2.59, 2.37, 0.65], "Ga80": [3.24, -0.98, -2.01]}}, {"charge": "0", "net_spin_moment_mu_B": 1, "atoms": [{"atom": "F286", "bonds_angstrom": {"Al106": 1.759, "Al108": 1.782}, "bond_angles_degrees": [169.2], "iao_charge": -0.49}, {"atom": "H287", "bonds_angstrom": {"Ga77": 1.603, "Ga107": 1.854}, "bond_angles_degrees": [150.4], "iao_charge": -0.13}, {"atom": "Ga107", "bonds_angstrom": {"H287": 1.854, "N98": 1.975, "N95": 1.978, "N122": 2.032}, "bond_angles_degrees": [90.2, 98.3, 106.6, 111.0, 112.7, 134.3], "iao_charge": 0.54, "iao_charge_in_the_clean_stack": 0.85}], "new_bonds_angstrom": {"Ga77–H287": 1.6, "Al106–F286": 1.76, "Ga107–H287": 1.85, "Al108–F286": 1.78}, "largest_move_of_a_host_atom_angstrom": {"within 5 Å": 0.31, "beyond": 0.07}, "hirshfeld_spins": {"Ga107": 0.3, "Ga77": 0.11, "N122": 0.1}, "hyperfine_couplings_MHz": [{"atom": "Ga107", "isotope": "Ga-69", "isotropic": 2667.0, "principal_values": [2594.0, 2603.3, 2803.8]}, {"atom": "Ga77", "isotope": "Ga-69", "isotropic": 895.5, "principal_values": [856.9, 857.1, 972.5]}, {"atom": "F286", "isotope": "F-19", "isotropic": 161.6, "principal_values": [108.4, 113.5, 263.1]}, {"atom": "N122", "isotope": "N-14", "isotropic": 63.3, "principal_values": [58.6, 58.9, 72.5]}], "localised_orbitals": [{"eV": 3.3, "spin": "up", "filling": 1.0, "share_on_the_near_atoms": 0.73, "largest_shares": {"Ga107": 0.26, "H287": 0.14, "N122": 0.1, "Ga77": 0.07}}], "included_correction_for_periodic_images_eV": 0.0}, {"charge": "−1", "net_spin_moment_mu_B": 0, "atoms": [{"atom": "F286", "bonds_angstrom": {"Al108": 1.753, "Al106": 1.801}, "bond_angles_degrees": [175.8], "iao_charge": -0.49}, {"atom": "H287", "bonds_angstrom": {"Al106": 1.687, "Ga107": 1.719}, "bond_angles_degrees": [131.5], "iao_charge": -0.24}], "new_bonds_angstrom": {"Ga77–Ga107": 2.7, "Al106–F286": 1.8, "Al106–H287": 1.69, "Ga107–H287": 1.72, "Al108–F286": 1.75}, "largest_move_of_a_host_atom_angstrom": {"within 5 Å": 0.27, "beyond": 0.09}, "localised_orbitals": [{"eV": 0.45, "spin": "both", "filling": 1.0, "share_on_the_near_atoms": 0.71, "largest_shares": {"H287": 0.19, "N122": 0.13, "N91": 0.11, "N98": 0.1}}, {"eV": 2.06, "spin": "both", "filling": 1.0, "share_on_the_near_atoms": 0.64, "largest_shares": {"Ga77": 0.24, "Ga107": 0.14, "H287": 0.11, "N62": 0.08}}], "included_correction_for_periodic_images_eV": 0.11}], "hydrogen's_vibrations_in_r²SCAN": {"charge": "+1", "harmonic_modes_of_its_H_with_all_other_atoms_held_per_cm": [585, 1259, 1598], "their_zero_point_energy_eV": {"H": 0.213, "D": 0.151}}, "higher_forms_with_the_passivant": {"charge +3": {"HSE06": [{"eV_higher": 0.06, "net_spin_moment_mu_B": 0, "new_bonds_angstrom": {"Al106–F286": 1.96, "Al108–F286": 1.94, "N135–H287": 1.01, "Ga144–O160": 2.24}, "broken_bonds_angstrom": {"N135–Ga144": 3.0}}], "r²SCAN": [{"eV_higher": 0.06, "net_spin_moment_mu_B": 0, "new_bonds_angstrom": {"Al106–F286": 1.96, "Al108–F286": 1.94, "N135–H287": 1.01, "Ga144–O160": 2.26}, "broken_bonds_angstrom": {"N135–Ga144": 2.99}}, {"eV_higher": 0.37, "net_spin_moment_mu_B": 0, "new_bonds_angstrom": {"Al106–F286": 1.91, "Al108–F286": 1.94, "N121–H287": 1.02}, "broken_bonds_angstrom": {"N121–Ga136": 3.03}}, {"eV_higher": 0.72, "net_spin_moment_mu_B": 0, "new_bonds_angstrom": {"N33–Ga78": 2.32, "N93–H287": 1.01, "Al106–F286": 1.99, "Al108–F286": 1.91}, "broken_bonds_angstrom": {"Ga78–N93": 2.99}}, {"eV_higher": 0.8, "net_spin_moment_mu_B": 0, "new_bonds_angstrom": {"Al106–F286": 1.97, "Al108–F286": 1.89, "N123–H287": 1.04}}, {"eV_higher": 0.87, "net_spin_moment_mu_B": 0, "new_bonds_angstrom": {"N91–H287": 1.03, "Al106–F286": 1.94, "Al108–F286": 1.92}, "broken_bonds_angstrom": {"N91–Ga120": 2.43}}, {"eV_higher": 0.96, "net_spin_moment_mu_B": 0, "new_bonds_angstrom": {"N32–Ga77": 2.28, "N61–H287": 1.03, "Al106–F286": 1.98, "Al108–F286": 1.93}, "broken_bonds_angstrom": {"Ga46–N61": 2.55}}, {"eV_higher": 1.13, "net_spin_moment_mu_B": 0, "new_bonds_angstrom": {"N32–Ga77": 2.3, "N62–H287": 1.03, "Al106–F286": 1.95, "Al108–F286": 1.92}}]}, "charge +2": {"HSE06": [{"eV_higher": 0.17, "net_spin_moment_mu_B": 1, "new_bonds_angstrom": {"Al106–F286": 1.83, "Al108–F286": 1.84, "N135–H287": 1.01, "Ga144–O160": 2.26}, "broken_bonds_angstrom": {"N135–Ga144": 3.0}}], "r²SCAN": [{"eV_higher": 0.17, "net_spin_moment_mu_B": 1, "new_bonds_angstrom": {"Al106–F286": 1.83, "Al108–F286": 1.84, "N135–H287": 1.01, "Ga144–O160": 2.28}, "broken_bonds_angstrom": {"N135–Ga144": 2.99}}, {"eV_higher": 0.69, "net_spin_moment_mu_B": 1, "new_bonds_angstrom": {"N91–H287": 1.01, "Al106–F286": 1.82, "Al108–F286": 1.85}, "broken_bonds_angstrom": {"Ga76–N91": 2.9}}, {"eV_higher": 0.77, "net_spin_moment_mu_B": 1, "new_bonds_angstrom": {"N91–H287": 1.04, "Al106–F286": 1.82, "Al108–F286": 1.83}, "broken_bonds_angstrom": {"N91–Ga120": 2.41}}]}, "charge +1": {"r²SCAN": [{"eV_higher": 0.41, "net_spin_moment_mu_B": 0, "new_bonds_angstrom": {"Ga77–F286": 2.01, "Al106–H287": 1.7, "Ga107–H287": 1.67, "Al108–F286": 1.76}}, {"eV_higher": 0.47, "net_spin_moment_mu_B": 0, "new_bonds_angstrom": {"Ga77–H287": 1.67, "Al106–F286": 1.75, "Ga107–F286": 2.01, "Al108–H287": 1.73}}, {"eV_higher": 0.58, "net_spin_moment_mu_B": 0, "new_bonds_angstrom": {"Ga77–F286": 2.2, "Al106–F286": 1.8, "Ga107–H287": 1.6, "Al108–F286": 2.18, "Al108–H287": 1.75}}, {"eV_higher": 0.75, "net_spin_moment_mu_B": 0, "new_bonds_angstrom": {"Ga77–H287": 1.69, "Al106–H287": 1.74, "Ga107–F286": 1.97, "Al108–F286": 1.74}}, {"eV_higher": 1.29, "net_spin_moment_mu_B": 0, "new_bonds_angstrom": {"Ga77–Ga107": 2.73, "Al106–F286": 1.77, "Al108–F286": 1.82, "N121–H287": 1.01, "Ga137–O155": 1.99, "O181–Al213": 1.8}, "broken_bonds_angstrom": {"N121–Ga137": 3.17, "O155–Al213": 2.79, "O181–Al209": 2.56}}, {"eV_higher": 1.55, "net_spin_moment_mu_B": 0, "new_bonds_angstrom": {"Ga77–Ga107": 2.67, "Al106–F286": 1.77, "Al108–F286": 1.81, "N135–H287": 1.01}, "broken_bonds_angstrom": {"N135–Ga144": 2.99}}, {"eV_higher": 1.9, "net_spin_moment_mu_B": 0, "new_bonds_angstrom": {"Ga77–Ga107": 2.7, "Al106–F286": 1.76, "Al108–F286": 1.82, "N121–H287": 1.02}, "broken_bonds_angstrom": {"N121–Ga136": 2.63}}, {"eV_higher": 1.95, "net_spin_moment_mu_B": 0, "new_bonds_angstrom": {"Ga77–Ga107": 2.69, "Al106–F286": 1.82, "Al108–F286": 1.77, "N123–H287": 1.04}}, {"eV_higher": 1.99, "net_spin_moment_mu_B": 0, "new_bonds_angstrom": {"Ga77–Ga107": 2.69, "N91–H287": 1.02, "Al106–F286": 1.76, "Al108–F286": 1.81}, "broken_bonds_angstrom": {"Ga76–N91": 2.85}}, {"eV_higher": 2.04, "net_spin_moment_mu_B": 0, "new_bonds_angstrom": {"Ga77–Ga107": 2.76, "N91–H287": 1.06, "Al106–F286": 1.77, "Al108–F286": 1.81}}, {"eV_higher": 2.12, "net_spin_moment_mu_B": 0, "new_bonds_angstrom": {"Ga77–Ga107": 2.69, "N93–H287": 1.02, "Al106–F286": 1.81, "Al108–F286": 1.78, "Ga109–H287": 1.94}}, {"eV_higher": 2.16, "net_spin_moment_mu_B": 0, "new_bonds_angstrom": {"Ga77–Ga107": 2.72, "N103–H287": 1.02, "Al106–F286": 1.77, "Al108–F286": 1.81, "Ga118–H287": 1.91}, "broken_bonds_angstrom": {"N103–Ga118": 2.88}}]}, "charge 0": {"HSE06": [{"eV_higher": 0.17, "net_spin_moment_mu_B": 1, "new_bonds_angstrom": {"Al106–F286": 1.73, "Ga107–H287": 1.6, "Al108–F286": 1.85, "Al108–H287": 1.72}}], "r²SCAN": [{"eV_higher": 0.2, "net_spin_moment_mu_B": 1, "new_bonds_angstrom": {"Al106–F286": 1.73, "Ga107–H287": 1.59, "Al108–F286": 1.84, "Al108–H287": 1.73}}, {"eV_higher": 0.25, "net_spin_moment_mu_B": 1, "new_bonds_angstrom": {"Al106–F286": 1.85, "Al106–H287": 1.74, "Ga107–H287": 1.59, "Al108–F286": 1.74}}]}, "charge −1": {"r²SCAN": [{"eV_higher": 0.48, "net_spin_moment_mu_B": 0, "new_bonds_angstrom": {"Ga77–H287": 1.6, "Al106–Ga107": 2.82, "Al106–F286": 1.76, "Al108–F286": 1.77, "Al108–H287": 1.82}}, {"eV_higher": 0.58, "net_spin_moment_mu_B": 0, "new_bonds_angstrom": {"Ga77–H287": 1.59, "Al106–F286": 1.74, "Ga107–Al108": 2.78, "Al108–F286": 1.79}}]}}, "run_times": ["r²SCAN relaxation in our DFT code, 27 runs (285 to 286 atoms): 55 to 366 s each on 16 vCPUs (AMD EPYC, Intel Xeon).", "search of the defect's forms with the learned potential PET-MAD, 7 runs (285 to 286 atoms): 175 to 664 s each on 16 vCPUs (AMD EPYC, Intel Xeon).", "r²SCAN single point with a search for lower states in our DFT code, 4 runs (285 to 286 atoms): 111 to 347 s each on 16 vCPUs (AMD EPYC, Intel Xeon).", "r²SCAN rough single points on the proposed forms in our DFT code, 18 runs (285 to 286 atoms): 80 to 309 s each on 16 vCPUs (AMD EPYC, AMD EPYC 9755, Intel Xeon, Intel Xeon 6975P-C, Intel Xeon Platinum 8259CL, Intel Xeon Platinum 8488C).", "r²SCAN relaxation in our DFT code, 70 runs (285 to 286 atoms): 11 to 36 s each on one H100.", "relaxations with a learned potential, and not DFT, 29 runs (285 to 286 atoms): 5 to 32 s each on one shared H100.", "r²SCAN single point with a search for lower states in our DFT code, 12 runs (285 to 286 atoms): 12 to 24 s each on one H100.", "HSE06 relaxation in our DFT code, 5 runs (285 to 286 atoms): 204 to 664 s each on 16 vCPUs (AMD EPYC, Intel Xeon).", "HSE06 single point with a search for lower states in our DFT code (285 atoms): 36 s on one H200.", "HSE06 relaxation in our DFT code, 11 runs (285 to 286 atoms): 14 to 34 s each on one H100.", "HSE06 single point with a search for lower states in our DFT code, 11 runs (285 to 286 atoms): 36 to 69 s each on one H100.", "HISS single point with a search for lower states in our DFT code, 8 runs (285 to 286 atoms): 50 to 79 s each on one H100.", "HISS single point with a search for lower states in our DFT code (285 atoms): 59 s on one H200.", "TASK single point with a search for lower states in our DFT code, 8 runs (285 to 286 atoms): 12 to 20 s each on one H100.", "TASK single point with a search for lower states in our DFT code (285 atoms): 141 s on 16 vCPUs (AMD EPYC).", "r²SCAN displacements of hydrogen in our DFT code (286 atoms): 346 s on 16 vCPUs (Intel Xeon 6975P-C).", "HSE06 relaxation in our DFT code, 2 runs (286 atoms): 295 to 306 s each on 32 vCPUs (AMD EPYC).", "HSE06 single point with a search for lower states in our DFT code, 2 runs (286 atoms): 2,241 to 2,743 s each on 32 vCPUs (Intel Xeon)."]}